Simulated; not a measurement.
{"formula": "FeAgZn2", "space_group": "P4/mmm", "property": "altermagnetism and spin splitting", "method": {"name": "r²SCAN", "program": "dft", "known_error": "Its classing of a given order agreed with a second analysis for all 137 antiferromagnets in our tests, so it is as sure as the calculated order and structure."}, "notes": ["The remaining notes are on the crystal's structure and ground state.", "r²SCAN puts the magnetic metals Cr, Fe and Co too low in energy beside many of their compounds, so one that has been made can seem unstable, most of all where that element is among its competing phases.", "r²SCAN can give a metal moments that are too large, or that the real one lacks, and can choose the wrong order."], "structure": {"cell": {"a": 2.707, "c": 7.708}, "sites": [["Fe", "1a", 0, 0, 0], ["Ag", "1b", 0, 0, 0.5], ["Zn", "2h", 0.5, 0.5, 0.232]], "relaxed_in": "r²SCAN", "starting_structure": "a calculated one from the Alexandria database"}, "values": {"is_altermagnet": false, "largest_spin_moment_within_a_sphere_μB": 2.81}, "ground_state": {"method": "r²SCAN", "program": "dft", "energy_above_hull_meV_per_atom": 52, "magnetic_order": "antiferromagnetic"}, "notes_on_the_results": {"notes": ["In the calculated order, spins are parallel out to 7.66 Å, and opposed in all of the Fe–Fe pairs at 7.71 Å and in none at 8.12 Å. The real crystal's pattern can be another.", "It isn't an altermagnet, since a translation takes one spin's atoms to the other's, which makes the two spins' bands the same at every k-point. None of the orders that were searched is one."]}}